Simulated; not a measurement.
{"material": "Pbam Y₄C₅(110) on P-3m1 PdTe₂(0001)", "family": "joints between two conductors", "design": {"substrate": "PdTe2", "film": "Y4C5", "fit": 1}, "method": "One abrupt interface between two stoichiometric slabs in vacuum, at 0 K, with the film strained to the substrate. Indices are on the axes of each space group's standard setting. Each crystal was relaxed beforehand in r²SCAN+rVV10 in VASP. The learned potential PET-MAD ranked its faces and endings, and with D3 chose the arrangement, and but for magnetic metals and some other magnets set the film's thinning and inner displacements and each slab's far face, which DFT holds as they are. r²SCAN+rVV10 in our DFT code (PAW, 480 eV, dipole correction) relaxed up to 6 Å on each side of the interface, and the same atoms of each slab alone, for up to three pairs of endings. The values are those of the pair with the highest work of separation less the cost of its two cuts, which is the potential's less what the bare slabs gain in DFT.", "check_against_measurements": {"summary": "The works were compared with published values for 30 pairs. The 6 pairs of solid elements, whose values rest on estimated surface energies, were 0.27 J/m² off (root mean square), but the 24 of a metal on a carbide, nitride or boride, mostly measured as liquid drops and then raised by 28% (the median by which the solid metals' calculated surface energies exceed their liquids' measured surface tensions), were 1.3 J/m² too high on average, and their differences hardly beat predicting none (1.15 against 1.26 J/m²). The work functions of 41 faces, nearly all of elements, were 0.31 eV off, and 0.11 eV too low on average. Works between other compounds, and the distance, are unchecked. About a fifth of the library was added after this comparison: most of its magnets, ordered alloys and semimetals, every crystal of over 24 atoms, and those with Pr, Nd or a noble gas.", "properties": {"work of separation": {"bar": "missed, with an error in a change of 1.18 J/m², against a bar of 0.45 and 1.44 for predicting no change", "least_change_taken_as_resolved": "1.45 J/m²"}, "contact potential": {"bar": "missed, with an error in a change of 0.41 eV, against a bar of 0.30 and 0.82 for predicting no change", "least_change_taken_as_resolved": "0.45 eV"}}}, "warnings": ["Nothing tests how far the two crystals would react in time, or whether this interface could be grown. Other faces, endings or oxygen contents can give very different values."], "caution": "Some of these results are doubtful; see the notes after them.", "substrate": {"formula": "PdTe2", "space_group": "P-3m1", "lattice_lengths_A": [4.056, 4.056, 5.169], "face": "(0001)", "cells_in_the_ending": 1, "outer_planes_before_relaxing": "Te, Pd at 1.4 Å, Te at 2.7 Å", "on_the_relaxed_bare_face": "each element's outermost atom lies at a depth of 0.0 Å for Te and 1.4 Å for Pd", "bare_work_function_eV": 4.87}, "film": {"formula": "Y4C5", "space_group": "Pbam", "lattice_lengths_A": [6.567, 11.939, 3.661], "face": "(110)", "cells_in_the_ending": 1, "outer_planes_before_relaxing": "C, C at 0.4 Å, Y₂ at 0.8 Å, YC at 1.3 Å", "on_the_relaxed_bare_face": "each element's outermost atom lies at a depth of 0.0 Å for C and 0.6 Å for Y", "note": "The lattice lengths are the unstrained crystal's, and the bare levels the strained film's.", "bare_work_function_eV": 3.68}, "fit": "2 cells of Y₄C₅(110) on 7 of PdTe₂(0001), with [001] along [1-100], in 99.7 Å² and 135 atoms; the film is strained by +4.2% and −4.1% in the plane and −0.2% along its normal", "values": {"work_of_separation_J_per_m2": 1.42, "shortest_distance_across_A": 2.91, "contact_potential_eV": -1.19}, "standard_errors": {}, "definitions": {"work_of_separation_J_per_m2": "The energy to part the interface into two relaxed slabs, with the film still strained.", "shortest_distance_across_A": "The shortest distance between an atom of the substrate and one of the film.", "contact_potential_eV": "The film's work function less the substrate's, on the bare faces that join."}, "search": ["the learned potential PET-MAD, with D3's dispersion, relaxed 32 placings, and has a work of separation of 1.50 J/m² for this one", "PdTe₂ ends, before relaxing and in one cell of its face, in Te, Pd at 1.4 Å, Te at 2.7 Å", "Y₄C₅ ends, before relaxing and in one cell of its face, in C, C at 0.4 Å, Y₂ at 0.8 Å, YC at 1.3 Å"], "other_endings": [], "bonding": "shortest distance across 2.91 Å (Y–Te, the film's atom first); contacts within 1.17 times their covalent radii and 0.7 Å of both atoms' shortest: Y–Te 14.0 per nm² at 2.91–3.56 Å, Y–Pd 2.0 per nm² at 3.14–3.68 Å", "structure": {"cell_A": [[0.0, 7.025, 0.0], [-14.195, -3.512, 0.0], [0.0, 0.0, 38.4]], "symbols": "Te Pd Te Te Pd Te Te Pd Te Te Pd Te Te Pd Te Te Pd Te Te Pd Te Te Pd Te Te Pd Te Te Pd Te Te Pd Te Te Pd Te Te Pd Te Te Pd Te Te Pd Te Te Pd Te Te Pd Te Te Pd Te Te Pd Te Te Pd Te Te Pd Te C C Y Y C Y C Y C C Y C Y C Y Y C C C C Y Y C Y C Y C C Y C Y C Y Y C C C C Y Y C Y C Y C C Y C Y C Y Y C C C C Y Y C Y C Y C C Y C Y C Y Y C C", "substrate_atoms": 63, "positions_from_the_learned_potential_A": [[-10.14, 1.17, 6.54], [-12.17, -0.0, 7.91], [-12.17, 2.34, 9.25], [-10.14, 1.17, 11.71], [-12.17, -0.0, 13.08], [-12.17, 2.34, 14.45], [-10.07, 1.26, 16.64], [-12.05, -0.06, 18.24], [-12.11, 2.2, 19.68], [-6.09, 1.17, 6.54], [-8.11, -0.0, 7.91], [-8.11, 2.34, 9.25], [-6.08, 1.17, 11.71], [-8.11, -0.0, 13.08], [-8.11, 2.34, 14.45], [-6.01, 1.16, 16.72], [-8.09, 0.07, 18.01], [-8.15, 2.38, 19.56], [-8.11, 4.68, 6.54], [-10.14, 3.51, 7.91], [-10.14, -1.17, 9.25], [-8.11, 4.68, 11.71], [-10.14, 3.51, 13.08], [-10.14, -1.17, 14.45], [-8.13, 4.7, 16.71], [-10.14, 3.5, 18.17], [-9.89, -1.15, 19.67], [-2.03, 1.17, 6.54], [-4.06, -0.0, 7.91], [-4.06, 2.34, 9.25], [-2.03, 1.17, 11.71], [-4.06, -0.0, 13.08], [-4.06, 2.34, 14.45], [-1.9, 1.13, 16.97], [-4.03, -0.0, 18.16], [-4.2, 2.33, 19.49], [-4.06, 4.68, 6.54], [-6.09, 3.51, 7.91], [-6.09, -1.17, 9.25], [-4.06, 4.68, 11.71], [-6.08, 3.51, 13.08], [-6.08, -1.17, 14.45], [-4.0, 4.66, 16.84], [-6.11, 3.51, 18.06], [-6.13, -1.17, 19.27], [-12.17, -2.34, 6.54], [-0.0, 7.02, 7.91], [-0.0, 2.34, 9.25], [-12.17, -2.34, 11.71], [0.0, 0.0, 13.08], [0.0, 2.34, 14.45], [-12.31, -2.38, 17.03], [-0.03, 6.9, 18.43], [-1.0, 2.16, 20.69], [-0.0, 4.68, 6.54], [-2.03, 3.51, 7.91], [-2.03, 5.85, 9.25], [0.0, 4.68, 11.71], [-2.03, 3.51, 13.08], [-2.03, 5.85, 14.45], [-14.17, 0.96, 17.04], [-2.08, 3.43, 18.36], [-2.16, 5.77, 19.94], [-8.53, 4.27, 31.83], [-7.26, 4.27, 31.86], [-14.12, -1.0, 31.37], [-4.78, 4.26, 31.24], [-2.27, 4.27, 30.9], [-10.91, 4.26, 30.85], [-1.1, 0.76, 30.24], [-7.66, -1.0, 30.14], [-12.31, -1.0, 29.78], [-5.18, -1.01, 29.67], [-2.67, 6.02, 29.12], [-9.26, 4.26, 29.1], [-13.55, -2.76, 28.51], [-8.23, 4.27, 28.25], [-5.52, 4.26, 27.96], [-10.54, -1.0, 27.92], [-3.12, 4.27, 27.46], [-1.82, 4.26, 27.14], [-11.98, -2.75, 26.47], [-10.68, 4.27, 26.12], [-3.2, 6.01, 25.63], [-8.3, 4.26, 25.6], [-5.56, 4.27, 25.34], [-0.28, 0.82, 24.96], [-4.54, 4.28, 24.5], [-11.07, -0.99, 24.48], [-1.71, 2.51, 24.11], [-8.62, -1.02, 23.91], [-6.18, -1.02, 23.49], [-12.65, -2.69, 23.24], [-2.83, 4.18, 22.66], [-11.47, -2.73, 22.67], [-8.98, 4.23, 22.19], [-12.39, -0.83, 21.22], [-6.46, 4.24, 21.85], [-5.2, 4.21, 21.93], [-8.53, 0.76, 31.83], [-7.26, 0.75, 31.86], [-14.12, 2.51, 31.37], [-4.78, 0.75, 31.24], [-2.27, 0.76, 30.9], [-10.91, 0.75, 30.85], [-1.1, 4.27, 30.24], [-7.66, 2.51, 30.14], [-12.31, 2.51, 29.78], [-5.18, 2.51, 29.67], [-2.67, 2.51, 29.12], [-9.26, 0.75, 29.1], [-13.55, 0.75, 28.51], [-8.23, 0.75, 28.25], [-5.52, 0.75, 27.96], [-10.54, 2.51, 27.92], [-3.12, 0.76, 27.46], [-1.82, 0.75, 27.14], [-11.98, 0.76, 26.47], [-10.69, 0.77, 26.12], [-3.34, 2.5, 25.69], [-8.3, 0.74, 25.6], [-5.6, 0.72, 25.36], [-0.27, 4.23, 24.93], [-4.57, 0.71, 24.53], [-11.08, 2.53, 24.44], [-1.49, 6.03, 23.8], [-8.61, 2.5, 23.93], [-6.18, 2.48, 23.52], [-12.65, 0.83, 23.24], [-2.9, 0.75, 22.7], [-11.42, 0.81, 22.73], [-8.97, 0.74, 22.21], [-13.97, 2.64, 22.01], [-6.5, 0.73, 21.82], [-5.24, 0.73, 21.9]], "relaxed_positions_A": [[-10.14, 1.17, 6.54], [-12.17, -0.0, 7.91], [-12.17, 2.34, 9.25], [-10.14, 1.17, 11.71], [-12.17, 0.0, 13.08], [-12.17, 2.34, 14.45], [-10.08, 1.25, 16.67], [-12.09, -0.08, 18.25], [-12.12, 2.2, 19.66], [-6.09, 1.17, 6.54], [-8.11, -0.0, 7.91], [-8.11, 2.34, 9.25], [-6.08, 1.17, 11.71], [-8.11, 0.0, 13.08], [-8.11, 2.34, 14.45], [-6.04, 1.16, 16.75], [-8.09, 0.05, 18.05], [-8.18, 2.39, 19.57], [-8.11, 4.68, 6.54], [-10.14, 3.51, 7.91], [-10.14, -1.17, 9.25], [-8.11, 4.68, 11.71], [-10.14, 3.51, 13.08], [-10.14, -1.17, 14.45], [-8.13, 4.7, 16.72], [-10.15, 3.49, 18.17], [-9.94, -1.17, 19.65], [-2.03, 1.17, 6.54], [-4.06, -0.0, 7.91], [-4.06, 2.34, 9.25], [-2.03, 1.17, 11.71], [-4.06, 0.0, 13.08], [-4.06, 2.34, 14.45], [-1.94, 1.08, 16.97], [-4.06, -0.01, 18.18], [-4.21, 2.33, 19.5], [-4.06, 4.68, 6.54], [-6.09, 3.51, 7.91], [-6.09, -1.17, 9.25], [-4.06, 4.68, 11.71], [-6.08, 3.51, 13.08], [-6.08, -1.17, 14.45], [-3.98, 4.66, 16.84], [-6.12, 3.51, 18.07], [-6.14, -1.19, 19.31], [-12.17, -2.34, 6.54], [-0.0, 7.02, 7.91], [-0.0, 2.34, 9.25], [-12.17, -2.34, 11.71], [0.0, 0.0, 13.08], [0.0, 2.34, 14.45], [-12.34, -2.4, 17.04], [-0.05, 6.87, 18.44], [-1.0, 2.19, 20.69], [-0.0, 4.68, 6.54], [-2.03, 3.51, 7.91], [-2.03, 5.85, 9.25], [0.0, 4.68, 11.71], [-2.03, 3.51, 13.08], [-2.03, 5.85, 14.45], [-14.19, 0.91, 17.02], [-2.09, 3.4, 18.36], [-2.14, 5.76, 19.92], [-8.46, 4.28, 31.86], [-7.2, 4.28, 31.9], [-14.05, -0.99, 31.41], [-4.71, 4.27, 31.27], [-2.2, 4.28, 30.94], [-10.84, 4.27, 30.89], [-1.04, 0.77, 30.27], [-7.59, -0.99, 30.17], [-12.24, -0.99, 29.81], [-5.11, -1.0, 29.71], [-2.6, 6.03, 29.16], [-9.19, 4.27, 29.14], [-13.48, -2.75, 28.54], [-8.16, 4.28, 28.29], [-5.45, 4.27, 27.99], [-10.47, -0.99, 27.96], [-3.05, 4.28, 27.5], [-1.75, 4.27, 27.18], [-11.94, -2.73, 26.51], [-10.66, 4.29, 26.13], [-3.17, 6.03, 25.65], [-8.27, 4.27, 25.63], [-5.62, 4.27, 25.36], [-0.25, 0.84, 24.98], [-4.55, 4.29, 24.59], [-11.02, -0.98, 24.51], [-1.69, 2.53, 24.15], [-8.57, -1.01, 23.94], [-6.18, -1.01, 23.53], [-12.63, -2.69, 23.25], [-2.81, 4.2, 22.7], [-11.43, -2.69, 22.7], [-8.95, 4.25, 22.23], [-12.4, -0.79, 21.29], [-6.44, 4.25, 21.85], [-5.17, 4.21, 21.94], [-8.46, 0.77, 31.86], [-7.2, 0.76, 31.9], [-14.05, 2.52, 31.41], [-4.71, 0.76, 31.27], [-2.2, 0.77, 30.94], [-10.84, 0.76, 30.89], [-1.04, 4.28, 30.27], [-7.59, 2.52, 30.17], [-12.24, 2.52, 29.81], [-5.11, 2.52, 29.71], [-2.6, 2.52, 29.16], [-9.19, 0.76, 29.14], [-13.48, 0.76, 28.54], [-8.16, 0.76, 28.29], [-5.45, 0.76, 27.99], [-10.47, 2.52, 27.96], [-3.05, 0.77, 27.5], [-1.75, 0.76, 27.18], [-11.94, 0.77, 26.5], [-10.66, 0.78, 26.13], [-3.33, 2.51, 25.7], [-8.27, 0.76, 25.63], [-5.64, 0.74, 25.37], [-0.23, 4.25, 24.95], [-4.56, 0.72, 24.6], [-11.06, 2.55, 24.47], [-1.46, 6.04, 23.83], [-8.56, 2.52, 23.94], [-6.19, 2.48, 23.54], [-12.62, 0.87, 23.24], [-2.91, 0.77, 22.73], [-11.37, 0.82, 22.79], [-8.96, 0.75, 22.24], [-13.96, 2.66, 22.04], [-6.49, 0.72, 21.8], [-5.22, 0.73, 21.88]], "largest_force_eV_per_A": 0.022}, "notes_on_the_results": {"warnings": ["The joined cell has rearranged, moving an atom of Te in PdTe₂ by 1.5 Å and an atom of Y in Y₄C₅ by 1.7 Å, and another search could end elsewhere."]}, "run_times": ["structure search with the learned potential PET-MAD and D3 (135 atoms): 242 s on 16 vCPUs (AMD EPYC).", "r²SCAN+rVV10 relaxation of a slab in our DFT code, 3 runs (63 to 135 atoms): 37 to 730 s each on 16 vCPUs (AMD EPYC).", "r²SCAN+rVV10 single point of a slab in our DFT code, 3 runs (63 to 135 atoms): 46 to 276 s each on 16 vCPUs (AMD EPYC, Intel Xeon)."]}